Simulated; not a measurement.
{"step": "WCl6* + AlH2* → WCl5* + AlH2Cl*", "face": "W(110)", "about": "Part of a network of reactions for the thermal atomic layer deposition of W on itself. The slab was cut from the crystal at rev-vdW-DF2's lattice (a = 3.172 Å), and is 6.7 Å thick, with its lowest 50% of atoms held. In rev-vdW-DF2's tests of this slab with Cl, CO and an adatom, a finer k-mesh than the energies' moved an energy of adsorption by up to 0.04 eV (2.1%), a wider cell (where the site was the same) by 0.010 eV (0.5%), and more held layers by 0.02 eV (0.8%), where the percentages are of those energies' mean size.", "method": "Plane-wave PAW DFT in our DFT code. rev-vdW-DF2 made the structures and vibrations, from starts that learned potentials proposed, and r²SCAN+rVV10, optB88-vdW and RPBE are single points on those structures. optB88-vdW is close kin to rev-vdW-DF2, so their agreement shows little, and RPBE has no dispersion, so it binds large fragments too weakly. A star marks what is adsorbed. Each fragment is alone in its cell on a clean face, where a film that grows is crowded and rough. Energies are electronic, with no zero-point energy unless they say so. The slab is W64, with its lowest 32 atoms held, in a cell of 1.14 nm² by 25 Å, with a dipole correction. Its k-mesh is 3×3 for structures and 3×3 for energies, which are extrapolated from a Gaussian smearing of 0.2 eV. Each energy had a search for lower electronic states. rev-vdW-DF2's also tested for a magnet, and the other methods have spin only where it found one. Wavenumbers are with the slab held still, so by the reduced mass the stretch of a bond to one of its atoms is too low, by up to about half where that atom is much the lighter. Reactants and products are each at their lowest found, and apart, from runs that aren't among those timed here. For a metal complex that any cycle doses, a whole silane, H2, O2, O3 and N2O, that is only among the forms in which it lands from the gas. Atoms count as bonded within 1.22 times the sum of their covalent radii plus 0.1 Å, and hollows of different stacking aren't told apart.", "search": "The learned potential PET-MAD began 36 scans and 80 guesses with the bonds half made, and refined the lowest. Another learned potential climbed from 32 copies of the lowest tops. DFT tried 2 of the lowest paths, and a lower one may exist. Moves between sites and conformers are taken to be faster than the step. One calculator jumped between all these structures, which is the likely cause of any warning on its trajectory's energy.", "known_errors": ["Against 15 barriers of small molecules on Ru, Rh, Ir and NiAl, derived from measurements (three are those of functionals that match molecular beams, one of them RPBE), the mean absolute error was 0.41 eV (46% of the mean size) in rev-vdW-DF2, 0.50 (55%) in r²SCAN+rVV10, 0.35 (39%) in optB88-vdW and 0.16 (18%) in RPBE. On average rev-vdW-DF2 put the 7 from the gas 0.56 eV (77%) too low, the 5 splittings on the surface 0.29 eV (31%) too low and the 3 recombinations 0.28 eV (22%) too high. In rev-vdW-DF2, 29 differences between them of over 0.2 eV (0.87 on average) were 58% off, and 86% had the right sign. So rev-vdW-DF2 missed our pass mark (0.2 eV and 25%, with differences under 50% off and 85% right in sign). RPBE met it. Trends between faces are barely tested. No measured case had a halogen, a precursor or a large ligand, or was on Mo or a silicide.", "In all 26 whole reactions that were checked against tabulated enthalpies (of metal halides, carbonyls and RuO₄), all four methods put the way from the gaseous precursor to the film too far uphill, by a mean 1.6 to 1.9 eV a molecule (47% to 57% of the mean size). Their spread doesn't show this error, and how it's shared among the steps is unknown.", "A random 162 steps were searched again on PET-MAD alone, about three times as hard and from another seed. In rev-vdW-DF2 its top was over 0.1 eV lower (about 14% of a typical barrier) in 24, and that much higher in 11. Only 10 of the lower ones were converged saddles that lead to the products, and those were at most 0.5 eV lower.", "As a test of the program alone, VASP made r²SCAN+rVV10 single points on the same structures for 1099 steps of smaller fragments without spin. Its barriers differed from our DFT code's by a mean 0.004 eV (0.6% of their mean size), and by at most 0.03."], "outcome": "On the lowest proposed path DFT couldn't converge this step's saddle, so the barrier is only an estimate, which may be too high or too low. The top is no stationary point: DFT relaxed it with its reacting coordinates held where PET-MAD's path was highest, and with springs on any other bond within the adsorbate that was about to part. ", "reaction_energy_eV": {"rev-vdW-DF2": -3.99, "r²SCAN+rVV10": -4.16, "optB88-vdW": -3.8, "RPBE": -3.55, "range": "0.61 eV, 16% of their mean size (0.36 eV without RPBE)", "signs": "agree"}, "in_rev-vdW-DF2": {"apart": {"WCl6*": "Cl to 2 W (×2); Cl to 1 W", "AlH2*": "Al to 4 W; H to 1 W", "AlH2Cl*": "Al to 3 W; H to 1 W (×2)", "WCl5*": "W to 4 W; Cl to 1 W (×2); Cl to 2 W (×2)"}, "at_the_top": {"bonds_to_the_slab_Å": {"Cl3–W(s)": [2.52, 2.65], "Cl6–W(s)": [2.61, 2.77], "Cl7–W(s)": [2.56, 2.57], "Al8–W(s)": [2.66, 2.74, 2.75], "H10–W(s)": [1.81]}, "own_bonds_Å": {"W1–Cl2": 2.26, "W1–Cl4": 2.28, "W1–Cl5": 2.26, "W1–Cl6": 2.37, "W1–Cl7": 2.55, "Cl3–Al8": 2.68, "Al8–H9": 1.58, "Al8–H10": 1.89}, "bader_charge_e": -1.02, "bader_charges_e": {"W1": 1.8, "Cl2": -0.46, "Cl3": -0.65, "Cl4": -0.46, "Cl5": -0.45, "Cl6": -0.59, "Cl7": -0.62, "Al8": 1.64}, "work_function_eV": {"clean": 5.02, "with_it": 5.23}, "d_band_centre_of_the_bonded_atoms_when_clean_eV": 0.0, "moment_of_the_cell_μB": 1.87, "largest_move_of_a_slab_atom_Å": 0.13, "wavenumbers_cm-1": "9i 18 28 30 50 57 62 75 85 97 108 118 123 150 157 177 180 236 255 264 297 366 376 386 408 461 524 792 1579 1894", "structure_Å": "W1 0.00 0.00 4.03; Cl2 0.96 1.96 4.62; Cl3 -1.52 3.57 2.20; Cl4 -1.67 0.01 5.58; Cl5 0.98 -1.97 4.53; Cl6 -1.58 -0.38 2.30; Cl7 1.72 0.08 2.15; Al8 -4.07 2.77 2.14; H9 -3.94 2.49 3.69; H10 -5.59 3.87 1.94; W(s) -2.73 3.86 0.01; W(s) 0.04 3.78 0.07; W(s) -1.85 1.16 0.02; W(s) -0.89 -1.41 0.00; W(s) 0.92 1.24 0.00; W(s) 1.88 -1.38 0.05; W(s) -4.58 1.15 -0.01; W(s) -5.47 3.82 0.13"}}, "notes": ["WCl6* is taken as it lands from the gas, with no full bond from its W to the slab. A form with one may be much lower, and may be the one in which it lands on another face."], "run_times": ["a search for a fragment's poses with the learned potential PET-MAD (71 atoms): 601 s on 16 vCPUs (AMD EPYC).", "a search for a step's saddles with the learned potential PET-MAD (74 atoms): 2,005 s on 16 vCPUs (AMD EPYC).", "rev-vdW-DF2 search for a saddle and its ends in our DFT code, with the learned potential PET-MAD choosing the steps (74 atoms): 5,473 s on 16 vCPUs (AMD EPYC).", "rev-vdW-DF2 relaxation of a slab in our DFT code (64 atoms): 78 s on 16 vCPUs (Intel Xeon).", "rev-vdW-DF2 single point on a slab in our DFT code, with a search for lower electronic states, 3 runs (64 to 74 atoms): 122 to 390 s each on 16 vCPUs (AMD EPYC, Intel Xeon).", "r²SCAN+rVV10 single point on a slab in our DFT code, with a search for lower electronic states, 2 runs (64 to 74 atoms): 151 to 599 s each on 16 vCPUs (AMD EPYC).", "optB88-vdW single point on a slab in our DFT code, with a search for lower electronic states, 2 runs (64 to 74 atoms): 45 to 264 s each on 16 vCPUs (AMD EPYC).", "RPBE single point on a slab in our DFT code, with a search for lower electronic states, 2 runs (64 to 74 atoms): 29 to 788 s each on 16 vCPUs (AMD EPYC, Intel Xeon).", "searches for saddles and their ends with a learned potential, and not DFT (74 atoms): 41 s on one shared H100.", "rev-vdW-DF2 force constants of an adsorbate by finite differences in our DFT code, 2 runs (74 atoms): 1,581 to 3,596 s each on 16 vCPUs (AMD EPYC, Intel Xeon)."]}